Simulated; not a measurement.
{"formula": "RbNaPdAs", "space_group": "P2_1/m", "property": "magnetic ground state among collinear orders", "method": {"name": "r²SCAN+rVV10", "program": "dft", "known_error": "On metals with no moment on V to Ni or in an f shell in our tests, it told rightly whether a magnet has a net moment or is an antiferromagnet in 4 of 7, gave moments to 7 of 18 that have no magnetic order, and made weak magnets' moments several times too large. Its competing phases and elements may have used any of our builds. Put on one zero, their energies agreed within 0.13 meV per atom in nine of ten, but about one magnetic run in fifty ended in another state."}, "notes": ["The moments are spins alone, and a site's is that within a sphere whose radius is about 0.4 of its atom's shortest bond."], "caution": "Some of these results are doubtful; see the notes after them.", "values": {"magnetic_order": "antiferromagnetic", "kind_of_order_is_decided_in_this_method": true, "net_moment_μB_per_formula_unit": 0.0, "site_moments_μB": {"Pd": [0.12, -0.12], "As": [0.08, -0.08]}, "list_of_orders": [{"order": "spins opposed in none of the Pd–Pd pairs at 5.69 Å and all at 6.97 Å", "energy_meV_per_magnetic_atom": -2.6}, {"order": "parallel spins", "energy_meV_per_magnetic_atom": 0}]}, "structure": {"cell": {"a": 5.688, "b": 5.549, "c": 6.968, "beta": 108.72}, "sites": [["Rb", "2e", 0.4293, 0.25, 0.827], ["Na", "2e", 0.7992, 0.25, 0.5363], ["Pd", "2a", 0, 0, 0], ["As", "2e", 0.1848, 0.25, 0.2971]], "relaxed_in": "r²SCAN+rVV10", "starting_structure": "a calculated one from the Open Quantum Materials Database"}, "ground_state": {"method": "r²SCAN+rVV10", "program": "dft", "energy_above_hull_meV_per_atom": 71}, "notes_on_the_results": {"notes": ["By their coarse meshes of k-points, the list's energies can be several meV off.", "Spins are parallel out to 5.55 Å, and opposed in all of the Pd–Pd pairs at 5.69 Å and in all at 6.33 Å. Each spin is spread over several atoms or lies between them. The spin density's absolute value adds up to 0.40 μB per formula unit, and the moments within atomic spheres, without their signs, to 0.21. The state that counts as parallel spins has a net moment of 0.32 μB per formula unit. DFT often gives a metal weak moments that the real one lacks, so this one's may not be real.", "This is the lowest state found from 14 collinear starts. The list's distances and energies, per Pd, are from rougher runs with fewer k-points, on the structure relaxed from parallel spins. The order that ends lowest has all at 5.69 Å and all at 6.97 Å opposed. With the full k-points, and relaxed only where that promised a gain, this state lies 6.3 meV per Pd below parallel spins. Relaxing this order promised next to no gain, so its structure is the one to which the parallel start relaxed. Most of the moment lies outside the spheres of the atoms that count as magnetic, so these energies aren't couplings between those atoms' spins. The list leaves out the starts that lost their opposed spins, or that were compared only on other k-points. With the full k-points, the start that is lowest in the list ends 4.4 meV per Pd above this order, before either is relaxed."]}}